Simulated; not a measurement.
{"formula": "PtS", "space_group": "P4_2/mmc", "property": "core-level binding energy in X-ray photoemission", "of": {"line": "S 2p3/2"}, "method": {"name": "HSE06 without the valence electrons' spin–orbit coupling, with a core electron taken out of one atom in a supercell of 32 atoms, and the valence electrons relaxed (ΔSCF)", "program": "dft", "known_error": "In our tests without moments, this calculation in HSE06 missed 25 measured lines of B to Ti by 0.45 eV on average, mostly on the low side."}, "notes": ["The hole leaves the supercell charged. The DFT code adds 0.20 eV for its periodic images, with the electrons' permittivity of 11.0 to 16.4 that it gives in r²SCAN.", "Counted from the valence band's top, an energy tells as much of that top as of the atom's charge, and a spectrum that is counted from the Fermi level would lie higher.", "The energies are the calculation's own, with no measured line to set their scale. In the supercell, the DFT code's search for a lower state of the electrons was off. Satellites, vibrations and surfaces are left out."], "caution": "The crystal's structure or ground state is in some doubt; see the notes after the results.", "structure": {"cell": {"a": 3.495, "c": 6.112}, "sites": [["Pt", "2c", 0, 0.5, 0], ["S", "2e", 0, 0, 0.25]], "relaxed_in": "r²SCAN", "starting_structure": "a measured one from the Crystallography Open Database"}, "values": {"binding_energy_from_the_valence_band_top_eV": 161.65, "counted_from": "the valence band's top"}, "ground_state": {"method": "r²SCAN", "program": "dft", "energy_above_hull_meV_per_atom": 0, "magnetic_order": "none"}, "notes_on_the_results": {"notes": ["The same calculation in plain r²SCAN gives 164.14 eV. Part of that difference is the core's own, and alike in all of the element's crystals.", "The remaining notes are on the crystal's structure and ground state.", "Learned potentials relaxed some other structures of this formula and put them higher, and DFT didn't calculate them, so one may still be lower.", "At its size, the gap in r²SCAN is typically 20 to 40% too narrow, by our tests, and can be under half the real one."]}, "run_times": {"this_property": ["HSE06 single point (4 atoms, 128 k-points): 6 s on 16 vCPUs (AMD EPYC).", "r²SCAN DFPT permittivity and Born charges with their ground state (4 atoms, 392 k-points, 2,028-point k-mesh for the density and further k-points of its own for the field's response): 29 s on 4 vCPUs (AMD EPYC).", "pydefect, image-charge correction: 2 s on 4 vCPUs (Intel Xeon).", "HSE06 ΔSCF core-level binding energy from a ground state and a spin-polarised core-hole run (32 atoms, 16 k-points): 7.0 min on 16 vCPUs (AMD EPYC).", "r²SCAN single point (4 atoms, 128 k-points): 5 s on 4 vCPUs (AMD EPYC).", "r²SCAN ΔSCF core-level binding energy from a ground state and a spin-polarised core-hole run (32 atoms, 16 k-points): 23 s on 16 vCPUs (AMD EPYC).", "Together these used 2.0 vCPU-hours."]}}